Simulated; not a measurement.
{"formula": "LiF", "space_group": "Fm-3m", "property": "the optical frequencies, with the atoms that move in each", "method": {"name": "lattice dynamics at Γ, starting from the crystal as relaxed in r²SCAN+D4", "program": "our DFT code", "run_in": "r²SCAN+D4", "as_run": ["Our DFT code calculated the vibrations at Γ from displacements in r²SCAN+D4, for the relaxed crystal."], "in_general": "The harmonic frequencies at the zone centre of the primitive cell are calculated in the ground state's own method and magnetic order, for a metal or an insulator. They leave out the longitudinal shift, anharmonicity and the rest of the zone, so they can't show that a crystal is stable. Against 15 or more crystals' measurements, r²SCAN's and HSE06's highest frequency was typically 2 or 3% off, more if soft. Our DFT code gives the force constants, or VASP the forces on displaced atoms, from which our own scripts take them. The scripts impose the crystal's symmetry and the acoustic sum rule, and find the modes."}, "notes": ["Our DFT code calculated the vibrations at Γ from displacements in r²SCAN+D4, for the relaxed crystal."], "structure": {"cell": {"a": 3.981}, "sites": [["Li", "4a", 0, 0, 0], ["F", "4b", 0.5, 0.5, 0.5]], "relaxed_in": "r²SCAN+D4", "starting_structure": "a measured one from the Crystallography Open Database"}, "values": {"lowest_optical_vibration_at_Γ_in_cm⁻¹": 325, "highest_vibration_at_Γ_without_the_longitudinal_shift_in_cm⁻¹": 325}, "notes_on_the_results": {"notes": ["Optical vibrations at Γ in cm⁻¹: 325 (×3). Its kinetic energy is 73% Li and 27% F. In a polar crystal these are the transverse frequencies.", "Each element's frequency in cm⁻¹, if one of its atoms moved in every primitive cell, all in step, with the other atoms held, as a root mean square over sites and directions: Li 278 and F 168. That leaves out the forces between an atom and its own copies, the nearest 2.8 Å away, so an atom that moved alone could be far faster. The root mean square of all the frequencies at Γ, with the three acoustic ones as zero, is 229 cm⁻¹."]}, "run_times": {"this_calculation": ["Our DFT code, r²SCAN+D4 finite-difference Γ-point phonons with their ground state (2 atoms, 8×8×8 k-mesh): 7 s on 4 vCPUs (Intel Xeon)."]}}